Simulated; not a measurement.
{"formula": "VMo2Cr3", "space_group": "Cmmm", "property": "plasma frequency and Fermi velocity", "method": {"name": "r²SCAN", "program": "The DFT code and BoltzTraP2 26.3.1", "known_error": "In our tests on 28 metals, its plasma frequencies missed the measured ones by 13% in the median and were mostly too high, most of all in the magnets Fe and FeSn, at 1.7 and 2.6 times the measured."}, "notes": ["BoltzTraP2 interpolated the bands from 432 irreducible k-points. The sums over the Fermi surface are at 300 K, without spin–orbit coupling. The plasma frequency is Drude's, unscreened. All electrons are taken to have one mean free path λ, which isn't calculated. Correlations that make electrons heavier are left out.", "These are the figures of the magnetic order that is given, and can change much with that order.", "The remaining notes are on the crystal's structure and ground state.", "r²SCAN puts the magnetic metals Cr, Fe and Co too low in energy beside many of their compounds, so one that has been made can seem unstable, most of all where that element is among its competing phases.", "r²SCAN can give a metal moments that are too large, or that the real one lacks, and can choose the wrong order."], "structure": {"cell": {"a": 4.231, "b": 12.666, "c": 2.992}, "sites": [["V", "2a", 0, 0, 0], ["Mo", "4i", 0, 0.3351, 0], ["Cr", "2c", 0.5, 0, 0.5], ["Cr", "4j", 0, 0.1657, 0.5]], "relaxed_in": "r²SCAN", "starting_structure": "a calculated one from the Alexandria database"}, "values": {"plasma_frequency_eV": 5.81, "rms_fermi_velocity_1e5_m_per_s": 6.66, "resistivity_times_mean_free_path_1e-16_ohm_m2": 10.1, "lowest_plasma_frequency_eV": 5.3, "highest_plasma_frequency_eV": 6.14, "resistivity_times_mean_free_path_along_best_axis_1e-16_ohm_m2": 9.19, "resistivity_times_mean_free_path_along_worst_axis_1e-16_ohm_m2": 11.7, "spin_polarisation_of_current_percent": -25}, "ground_state": {"method": "r²SCAN", "program": "dft", "energy_above_hull_meV_per_atom": 153, "magnetic_order": "ferrimagnetic"}, "notes_on_the_results": {"notes": ["The plasma frequency is 6.14 eV along c, 5.95 along a and 5.30 along b, with a root mean square of 5.81.", "The resistivity times λ is 9.19 × 10⁻¹⁶ Ω m² along c, 9.76 along a and 11.7 along b, with a harmonic mean of 10.1.", "The mean plasma frequency is 3.55 eV for the majority spin and 4.60 eV for the minority spin, which add in squares. In these sums the two spins have 0.14 and 0.25 states per eV and atom, with root-mean-square velocities of 6.91 and 6.52 × 10⁵ m/s. With one relaxation time, the current's spin polarisation is 25%, in favour of the minority spin."]}, "run_times": {"this_property": ["r²SCAN single point with band energies, 3 runs (6 atoms, 1,080 k-points, spin-polarised): from 15 s (bands at 161 k-points) to 18 s (bands at 320 k-points) on 16 vCPUs (AMD EPYC), summing to 49 s.", "BoltzTraP2, band interpolation and Boltzmann transport, 2 runs (6 atoms): 18 s (16 bands, 432 irreducible k-points) and 19 s (15 bands, 161 irreducible k-points) on 4 vCPUs (Intel Xeon).", "Together these used 16 vCPU-minutes."]}}